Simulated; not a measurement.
{"material": "Ti₂Ga₃ on AlGaSb₂(110)", "family": "metallic compounds on III–V and II–VI semiconductors", "design": {"semiconductor": "AlGaSb2", "face": "(110)", "contact": "Ti2Ga3"}, "name": "Ti₂Ga₃ on AlGaSb₂(110)", "semiconductor": "AlGaSb2", "semiconductor_face": "(110)", "contact": "Ti2Ga3", "contact_structure": "relaxed from COD 1522704", "contact_space_group": "P4/m", "spin": "none, so any magnetic order is left out", "terminating_element": null, "segregated_element": null, "method": "Periodic cells of alternating semiconductor and contact, each with two interfaces and its own orientation of the contact, which takes the strain. The learned potential PET-MAD chose each cell's endings and arrangement. Our DFT code then relaxed all but the semiconductor's middle in r²SCAN (PAW, 480 eV). A barrier joins r²SCAN's Fermi level to the bulk's HSE06 band edges through the electrostatic potential in that middle, with spin–orbit coupling in the valence edge. It and the interface energy are means of the cell's two interfaces. The interface energy is against the bulk semiconductor and the strained contact, whose strain energy is the learned potential's, at the chemical potentials given, which are in the middle of any range that is left free, and against the pure element for any added atoms. That with no reservoir has each cell at the potentials that favour it least, of those that the two crystals allow with the difference between the two mixed elements held as given. A relaxation has settled once its forces are under 0.12 eV/Å and the next step promises under 0.03 eV, or once they are under 0.35 eV/Å and two steps have gained under 0.03 eV.", "check_against_measurements": {"summary": "This method failed its comparison with measurements on such contacts. Against 47 published barriers of cleanly laid contacts on III–V crystals, nearly all pure metals and two on an antimony-covered face, it was 0.30 eV off (root mean square), and 0.19 eV too low on average. The difference between two contacts on one crystal was 0.22 eV off, which is worse than the 0.17 eV of predicting none, though the difference between two semiconductors under one metal did beat that. These compounds, the ordered alloys and interface energies are unchecked. So these values are this method's, and aren't known to be a real contact's.", "properties": {}}, "notes": ["every interface is clean and at 0 K; the search lets the outer 3 to 4 Å of each crystal mix, which for a reactive metal can take up most or all of the contact, as that may be only 11 Å thick", "the search is short and can miss the lowest arrangement, and the barriers have no image lowering or band bending", "the k-mesh is shifted to leave out the zone's centre, so states at a band's very edge aren't sampled; a negative barrier means that the Fermi level lies in the band, and its size is rough", "VASP supplied the band edges' small steps from the k-mesh to the true extrema, and the spin–orbit shift", "the two mixed elements' chemical potentials differ as the energies of formation of AlSb and GaSb do, or as nearly as the contact allows", "AlGaSb₂ is an ordered crystal, which stands for the alloy with equal parts", "a parent compound's calculated gap is 0.2 to 0.4 eV too narrow, so this crystal's is probably narrower than the real alloy's"], "electron_barrier_eV": 0.48, "hole_barrier_eV": 0.37, "hse06_band_gap_eV": 0.85, "interface_energy_J_per_m2": 1.02, "interface_energy_with_no_reservoir_J_per_m2": 1.13, "values_are": "means over the cells", "cells_without_a_result": 0, "barrier_standard_error_eV": 0.08, "barrier_standard_error_is": "from the 0.14 eV by which such a contact's cells usually scatter", "chemical_potentials_against_the_elements_eV": {"Al": -0.3, "Ga": -0.23, "Sb": -0.23, "Ti": -0.94}, "cells": [{"contact_face": "(111)", "contact_strains_percent": [3.6, -1.2], "area_angstrom2": 53.6, "formula": "Al11Ga39Sb25Ti18", "electron_barrier_eV": 0.55, "hole_barrier_eV": 0.3, "interface_energy_J_per_m2": 0.91, "rough_electron_barriers_at_the_semiconductors_upper_and_lower_faces_from_the_field_in_its_middle_eV": [0.69, 0.41], "k_mesh": [4, 4, 1], "largest_force_eV_per_angstrom": 0.084, "relaxation_settled": true, "thickest_mixed_layer_angstrom": 0.0, "contact_atoms": 45, "contact_atoms_over_3.6_angstrom_from_the_semiconductors": 30, "structure_from_the_learned_potential": {"lattice_angstrom": [[4.358, 6.152, 0.0], [-4.358, 6.152, 0.0], [-3.379, -0.446, 39.874]], "species": ["Ga", "Ti", "Ga", "Ti", "Ga", "Ti", "Ga", "Ti", "Ga", "Ga", "Ga", "Ti", "Al", "Sb", "Ga", "Sb", "Sb", "Ga", "Sb", "Al", "Al", "Sb", "Sb", "Ga", "Sb", "Ga", "Sb", "Al", "Sb", "Al", "Ga", "Sb", "Ga", "Sb", "Sb", "Al", "Sb", "Al", "Ga", "Sb", "Ga", "Sb", "Sb", "Al", "Sb", "Al", "Ga", "Sb", "Ga", "Sb", "Sb", "Al", "Sb", "Al", "Ga", "Ga", "Sb", "Sb", "Sb", "Sb", "Ga", "Ti", "Ga", "Ga", "Ti", "Ga", "Ti", "Ga", "Ti", "Ga", "Ti", "Ga", "Ga", "Ga", "Ti", "Ga", "Ti", "Ga", "Ti", "Ga", "Ti", "Ga", "Ga", "Ga", "Ti", "Ga", "Ti", "Ga", "Ti", "Ga", "Ti", "Ga", "Ga"], "cartesian_positions_angstrom": [[3.032, 5.281, -17.641], [-2.26, 8.713, -17.268], [-2.969, 5.981, -16.997], [0.361, 9.626, -16.437], [-0.419, 6.748, -16.323], [-1.218, 3.892, -16.187], [2.141, 7.483, -15.681], [1.454, 4.814, -15.549], [0.465, 1.928, -15.207], [3.818, 5.556, -14.667], [-1.297, 8.759, -14.595], [-2.268, 5.998, -14.348], [1.397, 9.43, -13.943], [-0.245, 4.093, -13.47], [-4.265, 6.106, -12.23], [-2.046, 7.8, -12.112], [2.169, 7.668, -12.002], [0.029, 6.164, -11.776], [0.037, 10.838, -9.899], [2.213, 3.156, -9.834], [2.139, 9.185, -9.811], [-0.037, 4.564, -9.684], [-2.166, 7.709, -7.677], [0.005, 12.311, -7.649], [2.176, 7.688, -7.618], [0.003, 6.169, -7.578], [0.0, 10.772, -5.448], [2.179, 3.076, -5.448], [0.0, 4.62, -5.448], [-2.179, 3.076, -5.448], [4.358, 6.152, -3.269], [-2.179, 7.684, -3.269], [0.0, 6.152, -3.269], [2.179, 7.684, -3.269], [0.0, 10.772, -1.09], [2.179, 3.076, -1.09], [0.0, 4.62, -1.09], [-2.179, 3.076, -1.09], [4.358, 6.152, 1.09], [-2.179, 7.684, 1.09], [0.0, 6.152, 1.09], [2.179, 7.684, 1.09], [0.0, 10.772, 3.269], [2.179, 3.076, 3.269], [0.0, 4.62, 3.269], [-2.179, 3.076, 3.269], [4.358, 6.152, 5.448], [-2.179, 7.684, 5.448], [0.0, 6.152, 5.448], [2.179, 7.684, 5.448], [-0.005, 10.705, 7.55], [2.148, 3.088, 7.618], [-0.018, 4.631, 7.64], [2.187, 9.187, 7.682], [-4.37, 6.159, 9.626], [0.104, 6.242, 9.768], [-2.191, 7.638, 9.748], [2.26, 7.799, 10.002], [0.312, 10.688, 11.733], [0.042, 4.757, 12.036], [1.355, 2.447, 12.067], [-1.966, 2.921, 12.611], [1.554, 6.657, 13.119], [-0.268, 0.777, 13.303], [-1.504, 10.334, 13.711], [-1.914, 7.573, 14.03], [-3.019, 5.045, 14.467], [0.526, 8.427, 14.701], [-0.219, 5.546, 14.863], [-1.243, 2.971, 15.247], [2.405, 6.403, 15.635], [1.418, 3.609, 15.859], [-3.808, 7.021, 16.069], [-0.402, 10.374, 16.376], [-1.323, 7.615, 16.672], [-1.992, 4.89, 16.969], [1.313, 8.484, 17.423], [0.545, 5.617, 17.608], [-0.229, 2.772, 17.823], [3.081, 6.36, 18.245], [-1.958, 9.802, 18.553], [-2.89, 7.049, 18.846], [0.536, 10.414, 19.082], [-0.385, 7.604, 19.333], [-1.318, 4.854, 19.582], [2.369, 8.311, 19.952], [1.31, 5.721, 20.339], [0.557, 2.871, 20.578], [-4.583, 6.195, 20.758], [-1.292, 9.756, 21.193], [-1.957, 7.034, 21.53], [-2.893, 4.287, 21.743], [0.553, 7.659, 22.024]]}, "structure_relaxed_in_r2scan": {"lattice_angstrom": [[4.358, 6.152, 0.0], [-4.358, 6.152, 0.0], [-3.38, -0.425, 39.845]], "species": ["Ga", "Ti", "Ga", "Ti", "Ga", "Ti", "Ga", "Ti", "Ga", "Ga", "Ga", "Ti", "Al", "Sb", "Ga", "Sb", "Sb", "Ga", "Sb", "Al", "Al", "Sb", "Sb", "Ga", "Sb", "Ga", "Sb", "Al", "Sb", "Al", "Ga", "Sb", "Ga", "Sb", "Sb", "Al", "Sb", "Al", "Ga", "Sb", "Ga", "Sb", "Sb", "Al", "Sb", "Al", "Ga", "Sb", "Ga", "Sb", "Sb", "Al", "Sb", "Al", "Ga", "Ga", "Sb", "Sb", "Sb", "Sb", "Ga", "Ti", "Ga", "Ga", "Ti", "Ga", "Ti", "Ga", "Ti", "Ga", "Ti", "Ga", "Ga", "Ga", "Ti", "Ga", "Ti", "Ga", "Ti", "Ga", "Ti", "Ga", "Ga", "Ga", "Ti", "Ga", "Ti", "Ga", "Ti", "Ga", "Ti", "Ga", "Ga"], "cartesian_positions_angstrom": [[3.039, 5.269, -17.617], [-2.249, 8.676, -17.241], [-2.95, 5.983, -16.986], [0.363, 9.651, -16.402], [-0.398, 6.754, -16.301], [-1.207, 3.888, -16.193], [2.143, 7.478, -15.633], [1.471, 4.808, -15.538], [0.463, 1.915, -15.203], [3.814, 5.539, -14.647], [-1.307, 8.76, -14.556], [-2.224, 5.948, -14.361], [1.403, 9.439, -13.905], [-0.215, 4.098, -13.446], [-4.276, 6.122, -12.239], [-2.058, 7.793, -12.092], [2.152, 7.668, -12.002], [0.002, 6.186, -11.751], [0.03, 10.854, -9.905], [2.218, 3.152, -9.818], [2.128, 9.187, -9.804], [-0.039, 4.571, -9.689], [-2.168, 7.697, -7.665], [0.001, 12.303, -7.65], [2.171, 7.682, -7.613], [0.002, 6.16, -7.578], [0.0, 10.772, -5.448], [2.179, 3.076, -5.448], [0.0, 4.62, -5.448], [-2.179, 3.076, -5.448], [4.358, 6.152, -3.269], [-2.179, 7.684, -3.269], [0.0, 6.152, -3.269], [2.179, 7.684, -3.269], [0.0, 10.772, -1.09], [2.179, 3.076, -1.09], [0.0, 4.62, -1.09], [-2.179, 3.076, -1.09], [4.358, 6.152, 1.09], [-2.179, 7.684, 1.09], [0.0, 6.152, 1.09], [2.179, 7.684, 1.09], [0.0, 10.772, 3.269], [2.179, 3.076, 3.269], [0.0, 4.62, 3.269], [-2.179, 3.076, 3.269], [4.358, 6.152, 5.448], [-2.179, 7.684, 5.448], [0.0, 6.152, 5.448], [2.179, 7.684, 5.448], [-0.014, 10.721, 7.561], [2.152, 3.08, 7.617], [-0.016, 4.627, 7.624], [2.178, 9.19, 7.682], [-4.406, 6.16, 9.652], [0.089, 6.25, 9.738], [-2.214, 7.63, 9.748], [2.234, 7.82, 10.009], [0.347, 10.68, 11.75], [0.093, 4.762, 12.01], [1.326, 2.422, 12.072], [-1.951, 2.938, 12.623], [1.568, 6.64, 13.117], [-0.273, 0.772, 13.328], [-1.536, 10.337, 13.705], [-1.921, 7.545, 14.035], [-3.039, 5.028, 14.494], [0.521, 8.419, 14.677], [-0.222, 5.521, 14.821], [-1.25, 2.97, 15.235], [2.424, 6.416, 15.646], [1.417, 3.636, 15.877], [-3.802, 7.022, 16.088], [-0.42, 10.362, 16.359], [-1.32, 7.621, 16.669], [-1.967, 4.905, 16.964], [1.323, 8.499, 17.405], [0.556, 5.612, 17.603], [-0.241, 2.788, 17.813], [3.075, 6.369, 18.246], [-1.94, 9.808, 18.548], [-2.887, 7.075, 18.852], [0.542, 10.406, 19.087], [-0.39, 7.595, 19.309], [-1.329, 4.874, 19.58], [2.384, 8.319, 19.941], [1.317, 5.732, 20.34], [0.552, 2.882, 20.572], [-4.578, 6.188, 20.752], [-1.31, 9.759, 21.185], [-1.944, 7.041, 21.526], [-2.867, 4.307, 21.756], [0.557, 7.658, 22.03]]}}, {"contact_face": "(110)", "contact_strains_percent": [3.1, -1.2], "area_angstrom2": 107.2, "formula": "Al26Ga76Sb52Ti35", "electron_barrier_eV": 0.46, "hole_barrier_eV": 0.39, "interface_energy_J_per_m2": 1.11, "k_mesh": [4, 2, 1], "largest_force_eV_per_angstrom": 0.085, "relaxation_settled": true, "thickest_mixed_layer_angstrom": 0.5, "contact_atoms": 83, "contact_atoms_over_3.6_angstrom_from_the_semiconductors": 47, "structure_from_the_learned_potential": {"lattice_angstrom": [[8.716, 0.0, 0.0], [0.0, 12.304, 0.0], [3.855, 2.395, 40.566]], "species": ["Ti", "Ti", "Ti", "Ga", "Ga", "Ga", "Ga", "Ga", "Ga", "Ti", "Ti", "Ti", "Ga", "Ga", "Ti", "Ti", "Ga", "Ti", "Ga", "Ga", "Ga", "Ti", "Ti", "Ti", "Ga", "Ga", "Al", "Ga", "Sb", "Sb", "Ga", "Sb", "Sb", "Sb", "Sb", "Sb", "Al", "Al", "Al", "Sb", "Al", "Ga", "Ga", "Sb", "Ga", "Sb", "Sb", "Ga", "Sb", "Sb", "Al", "Sb", "Al", "Sb", "Al", "Sb", "Al", "Ga", "Sb", "Ga", "Sb", "Ga", "Sb", "Ga", "Sb", "Sb", "Al", "Sb", "Al", "Sb", "Al", "Sb", "Al", "Ga", "Sb", "Ga", "Sb", "Ga", "Sb", "Ga", "Sb", "Sb", "Al", "Sb", "Al", "Sb", "Al", "Sb", "Al", "Ga", "Sb", "Ga", "Sb", "Ga", "Sb", "Ga", "Sb", "Al", "Sb", "Sb", "Al", "Al", "Al", "Sb", "Sb", "Ga", "Ga", "Sb", "Sb", "Sb", "Ga", "Sb", "Ga", "Al", "Sb", "Al", "Sb", "Al", "Sb", "Al", "Sb", "Sb", "Sb", "Al", "Ga", "Sb", "Ga", "Sb", "Ga", "Ti", "Ti", "Ga", "Ga", "Ga", "Ga", "Ti", "Ti", "Ga", "Ti", "Ga", "Ga", "Ti", "Ti", "Ga", "Ti", "Ga", "Ga", "Ga", "Ga", "Ga", "Ti", "Ti", "Ti", "Ga", "Ga", "Ga", "Ga", "Ga", "Ga", "Ti", "Ti", "Ti", "Ga", "Ga", "Ga", "Ga", "Ga", "Ga", "Ti", "Ti", "Ti", "Ti", "Ti", "Ti", "Ga", "Ga", "Ga", "Ga", "Ga", "Ga", "Ti", "Ti", "Ti", "Ga", "Ga", "Ga", "Ga", "Ga", "Ga"], "cartesian_positions_angstrom": [[0.886, 3.721, -16.245], [0.921, 7.85, -16.234], [0.889, 11.959, -16.193], [5.274, 5.797, -16.118], [5.279, 9.907, -16.088], [5.282, 1.677, -16.061], [8.037, 5.798, -15.265], [8.073, 9.893, -15.232], [8.03, 1.683, -15.168], [3.528, 3.767, -15.177], [3.531, 11.928, -15.092], [3.487, 7.872, -14.911], [1.861, 1.692, -14.567], [1.82, 5.734, -14.571], [6.327, 7.839, -14.508], [6.287, 3.7, -14.484], [1.823, 9.977, -14.307], [6.304, 12.0, -14.367], [4.657, 5.834, -13.6], [4.751, 9.867, -13.575], [4.452, 1.777, -13.539], [0.361, 7.846, -13.491], [0.413, 3.659, -13.384], [0.4, 12.057, -13.102], [7.189, 5.497, -12.858], [7.321, 10.092, -12.814], [3.077, 3.975, -12.469], [3.411, 11.889, -12.4], [7.008, 1.778, -12.309], [2.758, 7.711, -12.007], [0.974, 5.692, -11.776], [7.032, 7.74, -11.604], [1.71, 1.67, -11.553], [0.076, 10.945, -10.102], [4.376, 4.515, -9.998], [4.306, 10.915, -9.95], [6.577, 2.981, -9.888], [2.19, 9.292, -9.868], [6.565, 9.494, -9.672], [0.04, 4.573, -9.558], [2.228, 3.079, -9.358], [4.314, 6.123, -7.736], [8.726, 12.233, -7.713], [2.164, 7.726, -7.686], [4.433, 12.285, -7.646], [6.592, 1.523, -7.648], [6.47, 7.744, -7.633], [8.672, 6.262, -7.544], [2.215, 1.372, -7.427], [8.716, 10.772, -5.448], [6.537, 9.228, -5.448], [8.716, 4.62, -5.448], [6.537, 3.076, -5.448], [4.358, 10.772, -5.448], [2.179, 9.228, -5.448], [4.358, 4.62, -5.448], [2.179, 3.076, -5.448], [8.716, 0.0, -3.269], [6.537, 7.684, -3.269], [8.716, 6.152, -3.269], [6.537, 1.532, -3.269], [4.358, 0.0, -3.269], [2.179, 7.684, -3.269], [4.358, 6.152, -3.269], [2.179, 1.532, -3.269], [8.716, 10.772, -1.09], [6.537, 9.228, -1.09], [8.716, 4.62, -1.09], [6.537, 3.076, -1.09], [4.358, 10.772, -1.09], [2.179, 9.228, -1.09], [4.358, 4.62, -1.09], [2.179, 3.076, -1.09], [8.716, 0.0, 1.09], [6.537, 7.684, 1.09], [8.716, 6.152, 1.09], [6.537, 1.532, 1.09], [4.358, 0.0, 1.09], [2.179, 7.684, 1.09], [4.358, 6.152, 1.09], [2.179, 1.532, 1.09], [8.716, 10.772, 3.269], [6.537, 9.228, 3.269], [8.716, 4.62, 3.269], [6.537, 3.076, 3.269], [4.358, 10.772, 3.269], [2.179, 9.228, 3.269], [4.358, 4.62, 3.269], [2.179, 3.076, 3.269], [8.716, 0.0, 5.448], [6.537, 7.684, 5.448], [8.716, 6.152, 5.448], [6.537, 1.532, 5.448], [4.358, 0.0, 5.448], [2.179, 7.684, 5.448], [4.358, 6.152, 5.448], [2.179, 1.532, 5.448], [6.532, 3.096, 7.591], [4.358, 10.765, 7.601], [0.013, 4.599, 7.615], [2.178, 9.234, 7.611], [6.538, 9.227, 7.629], [2.187, 3.056, 7.638], [0.003, 10.782, 7.652], [4.346, 4.613, 7.669], [4.361, 0.023, 9.744], [0.001, 6.169, 9.759], [6.54, 1.56, 9.758], [6.491, 7.602, 9.759], [2.186, 7.668, 9.772], [0.013, 0.032, 9.837], [2.2, 1.582, 9.879], [4.317, 6.067, 9.934], [6.48, 3.21, 11.845], [4.412, 10.7, 11.846], [6.61, 9.128, 11.902], [0.039, 10.677, 11.949], [2.24, 9.175, 11.953], [8.712, 4.684, 11.973], [2.215, 3.204, 12.039], [4.373, 4.794, 12.336], [6.544, 1.481, 13.882], [2.52, 7.418, 13.998], [4.228, 12.169, 14.046], [7.532, 11.322, 14.228], [2.105, 1.634, 14.233], [0.152, 6.089, 14.257], [6.593, 7.998, 14.428], [6.4, 4.092, 15.003], [4.599, 6.018, 15.33], [4.505, 2.115, 15.68], [4.745, 10.323, 15.706], [0.472, 8.388, 15.717], [0.301, 3.981, 15.762], [0.602, 12.23, 15.808], [7.372, 6.114, 16.551], [7.412, 10.212, 16.585], [3.088, 4.161, 16.529], [7.374, 2.052, 16.66], [3.196, 8.197, 16.626], [3.189, 12.248, 16.722], [1.513, 2.065, 17.174], [1.438, 6.119, 17.207], [5.748, 0.029, 17.314], [1.532, 10.248, 17.385], [5.726, 8.123, 17.329], [5.608, 4.078, 17.415], [8.439, 8.154, 18.201], [8.435, 12.314, 18.229], [8.415, 4.098, 18.258], [4.097, 6.176, 18.294], [4.156, 10.204, 18.381], [4.08, 2.02, 18.389], [2.245, 4.109, 19.12], [2.244, 8.162, 19.172], [2.248, 12.289, 19.217], [6.6, 6.116, 19.123], [6.632, 10.251, 19.136], [6.595, 2.043, 19.182], [0.37, 6.139, 19.932], [0.382, 10.235, 19.942], [0.383, 2.043, 19.944], [4.762, 4.098, 20.088], [4.791, 8.173, 20.074], [4.806, 12.277, 20.072], [7.526, 4.082, 20.986], [7.528, 8.188, 20.975], [7.528, 12.291, 21.007], [3.014, 6.135, 21.033], [3.028, 10.236, 21.048], [3.014, 2.039, 21.064], [5.831, 6.132, 21.648], [5.836, 10.238, 21.66], [5.825, 2.037, 21.679], [1.33, 4.085, 21.712], [1.321, 8.189, 21.722], [1.324, 12.291, 21.736], [4.053, 4.08, 22.639], [4.072, 8.18, 22.603], [4.085, 12.299, 22.618], [8.474, 6.128, 22.748], [8.459, 10.25, 22.781], [8.474, 2.038, 22.767], [6.616, 4.072, 23.515], [6.621, 8.196, 23.519], [6.602, 12.296, 23.61], [2.238, 6.154, 23.553], [2.255, 10.25, 23.546], [2.232, 2.031, 23.61]]}, "structure_relaxed_in_r2scan": {"lattice_angstrom": [[8.716, 0.0, 0.0], [0.0, 12.304, 0.0], [3.847, 2.386, 40.549]], "species": ["Ti", "Ti", "Ti", "Ga", "Ga", "Ga", "Ga", "Ga", "Ga", "Ti", "Ti", "Ti", "Ga", "Ga", "Ti", "Ti", "Ga", "Ti", "Ga", "Ga", "Ga", "Ti", "Ti", "Ti", "Ga", "Ga", "Al", "Ga", "Sb", "Sb", "Ga", "Sb", "Sb", "Sb", "Sb", "Sb", "Al", "Al", "Al", "Sb", "Al", "Ga", "Ga", "Sb", "Ga", "Sb", "Sb", "Ga", "Sb", "Sb", "Al", "Sb", "Al", "Sb", "Al", "Sb", "Al", "Ga", "Sb", "Ga", "Sb", "Ga", "Sb", "Ga", "Sb", "Sb", "Al", "Sb", "Al", "Sb", "Al", "Sb", "Al", "Ga", "Sb", "Ga", "Sb", "Ga", "Sb", "Ga", "Sb", "Sb", "Al", "Sb", "Al", "Sb", "Al", "Sb", "Al", "Ga", "Sb", "Ga", "Sb", "Ga", "Sb", "Ga", "Sb", "Al", "Sb", "Sb", "Al", "Al", "Al", "Sb", "Sb", "Ga", "Ga", "Sb", "Sb", "Sb", "Ga", "Sb", "Ga", "Al", "Sb", "Al", "Sb", "Al", "Sb", "Al", "Sb", "Sb", "Sb", "Al", "Ga", "Sb", "Ga", "Sb", "Ga", "Ti", "Ti", "Ga", "Ga", "Ga", "Ga", "Ti", "Ti", "Ga", "Ti", "Ga", "Ga", "Ti", "Ti", "Ga", "Ti", "Ga", "Ga", "Ga", "Ga", "Ga", "Ti", "Ti", "Ti", "Ga", "Ga", "Ga", "Ga", "Ga", "Ga", "Ti", "Ti", "Ti", "Ga", "Ga", "Ga", "Ga", "Ga", "Ga", "Ti", "Ti", "Ti", "Ti", "Ti", "Ti", "Ga", "Ga", "Ga", "Ga", "Ga", "Ga", "Ti", "Ti", "Ti", "Ga", "Ga", "Ga", "Ga", "Ga", "Ga"], "cartesian_positions_angstrom": [[0.882, 3.726, -16.267], [0.902, 7.855, -16.255], [0.885, 11.965, -16.216], [5.267, 5.804, -16.116], [5.267, 9.907, -16.078], [5.253, 1.68, -16.049], [8.048, 5.798, -15.268], [8.065, 9.895, -15.258], [8.05, 1.691, -15.201], [3.495, 3.778, -15.16], [3.504, 11.913, -15.059], [3.468, 7.893, -14.927], [1.867, 1.691, -14.588], [1.828, 5.761, -14.569], [6.341, 7.838, -14.559], [6.294, 3.699, -14.517], [1.789, 9.969, -14.339], [6.317, 12.0, -14.408], [4.644, 5.827, -13.633], [4.743, 9.849, -13.562], [4.449, 1.793, -13.5], [0.389, 7.851, -13.496], [0.442, 3.667, -13.39], [0.452, 12.063, -13.113], [7.16, 5.51, -12.888], [7.343, 10.078, -12.852], [3.092, 3.945, -12.468], [3.462, 11.947, -12.392], [7.055, 1.772, -12.359], [2.8, 7.708, -12.036], [0.98, 5.693, -11.761], [7.136, 7.741, -11.567], [1.708, 1.685, -11.516], [0.051, 10.935, -10.088], [4.351, 4.475, -9.959], [4.277, 10.922, -9.945], [6.563, 2.952, -9.888], [2.168, 9.276, -9.894], [6.536, 9.509, -9.652], [0.014, 4.563, -9.548], [2.199, 3.066, -9.313], [4.306, 6.117, -7.731], [8.721, 12.215, -7.71], [2.16, 7.722, -7.691], [4.425, 12.285, -7.639], [6.589, 1.509, -7.639], [6.453, 7.742, -7.635], [8.66, 6.266, -7.545], [2.198, 1.354, -7.397], [8.716, 10.772, -5.448], [6.537, 9.228, -5.448], [8.716, 4.62, -5.448], [6.537, 3.076, -5.448], [4.358, 10.772, -5.448], [2.179, 9.228, -5.448], [4.358, 4.62, -5.448], [2.179, 3.076, -5.448], [8.716, 0.0, -3.269], [6.537, 7.684, -3.269], [8.716, 6.152, -3.269], [6.537, 1.532, -3.269], [4.358, 0.0, -3.269], [2.179, 7.684, -3.269], [4.358, 6.152, -3.269], [2.179, 1.532, -3.269], [8.716, 10.772, -1.09], [6.537, 9.228, -1.09], [8.716, 4.62, -1.09], [6.537, 3.076, -1.09], [4.358, 10.772, -1.09], [2.179, 9.228, -1.09], [4.358, 4.62, -1.09], [2.179, 3.076, -1.09], [8.716, 0.0, 1.09], [6.537, 7.684, 1.09], [8.716, 6.152, 1.09], [6.537, 1.532, 1.09], [4.358, 0.0, 1.09], [2.179, 7.684, 1.09], [4.358, 6.152, 1.09], [2.179, 1.532, 1.09], [8.716, 10.772, 3.269], [6.537, 9.228, 3.269], [8.716, 4.62, 3.269], [6.537, 3.076, 3.269], [4.358, 10.772, 3.269], [2.179, 9.228, 3.269], [4.358, 4.62, 3.269], [2.179, 3.076, 3.269], [8.716, 0.0, 5.448], [6.537, 7.684, 5.448], [8.716, 6.152, 5.448], [6.537, 1.532, 5.448], [4.358, 0.0, 5.448], [2.179, 7.684, 5.448], [4.358, 6.152, 5.448], [2.179, 1.532, 5.448], [6.54, 3.095, 7.596], [4.367, 10.778, 7.602], [0.02, 4.608, 7.616], [2.187, 9.239, 7.619], [6.546, 9.232, 7.635], [2.195, 3.057, 7.644], [0.013, 10.792, 7.644], [4.353, 4.62, 7.658], [4.376, 0.029, 9.746], [0.011, 6.176, 9.761], [6.558, 1.561, 9.765], [6.493, 7.597, 9.756], [2.199, 7.669, 9.774], [0.035, 0.051, 9.815], [2.219, 1.594, 9.894], [4.32, 6.061, 9.926], [6.501, 3.19, 11.877], [4.432, 10.708, 11.845], [6.629, 9.127, 11.894], [0.043, 10.696, 11.911], [2.248, 9.197, 11.951], [8.733, 4.712, 11.977], [2.237, 3.218, 12.073], [4.421, 4.802, 12.316], [6.552, 1.47, 13.922], [2.533, 7.439, 13.993], [4.249, 12.156, 14.046], [7.576, 11.291, 14.211], [2.114, 1.613, 14.236], [0.156, 6.088, 14.296], [6.614, 8.004, 14.438], [6.399, 4.076, 15.057], [4.578, 5.983, 15.28], [4.494, 2.096, 15.689], [4.684, 10.299, 15.729], [0.482, 8.376, 15.747], [0.305, 3.967, 15.738], [0.586, 12.247, 15.821], [7.357, 6.109, 16.587], [7.377, 10.192, 16.586], [3.107, 4.148, 16.537], [7.376, 2.053, 16.692], [3.183, 8.177, 16.637], [3.176, 12.248, 16.752], [1.524, 2.07, 17.19], [1.435, 6.092, 17.23], [5.731, 0.026, 17.296], [1.54, 10.238, 17.385], [5.724, 8.121, 17.373], [5.595, 4.069, 17.439], [8.44, 8.158, 18.236], [8.433, 12.306, 18.227], [8.423, 4.088, 18.25], [4.098, 6.176, 18.317], [4.146, 10.187, 18.394], [4.075, 2.018, 18.416], [2.235, 4.1, 19.127], [2.228, 8.161, 19.186], [2.23, 12.29, 19.214], [6.589, 6.089, 19.13], [6.621, 10.273, 19.122], [6.578, 2.027, 19.179], [0.355, 6.127, 19.916], [0.36, 10.232, 19.964], [0.364, 2.035, 19.939], [4.741, 4.095, 20.09], [4.776, 8.165, 20.098], [4.783, 12.277, 20.08], [7.528, 4.079, 20.996], [7.517, 8.176, 20.985], [7.522, 12.29, 21.03], [3.02, 6.133, 21.046], [3.01, 10.227, 21.057], [3.012, 2.039, 21.075], [5.832, 6.121, 21.641], [5.843, 10.236, 21.635], [5.83, 2.035, 21.665], [1.326, 4.082, 21.696], [1.311, 8.175, 21.7], [1.325, 12.292, 21.715], [4.07, 4.073, 22.609], [4.085, 8.184, 22.6], [4.099, 12.293, 22.603], [8.483, 6.12, 22.757], [8.461, 10.248, 22.774], [8.477, 2.029, 22.777], [6.612, 4.072, 23.511], [6.614, 8.198, 23.518], [6.597, 12.285, 23.596], [2.243, 6.139, 23.535], [2.252, 10.255, 23.52], [2.235, 2.027, 23.594]]}}, {"contact_face": "(001)", "contact_strains_percent": [4.8, -1.4], "area_angstrom2": 80.4, "formula": "Al21Ga64Sb39Ti24", "electron_barrier_eV": 0.42, "hole_barrier_eV": 0.43, "interface_energy_J_per_m2": 1.02, "k_mesh": [4, 2, 1], "largest_force_eV_per_angstrom": 0.056, "relaxation_settled": true, "thickest_mixed_layer_angstrom": 0.0, "contact_atoms": 70, "contact_atoms_over_3.6_angstrom_from_the_semiconductors": 54, "structure_from_the_learned_potential": {"lattice_angstrom": [[0.0, 6.152, 0.0], [-13.075, 0.0, 0.0], [-4.369, -0.035, 42.7]], "species": ["Ga", "Ti", "Ti", "Ti", "Ti", "Ti", "Ti", "Ti", "Ti", "Ga", "Ga", "Ga", "Ga", "Ga", "Ga", "Ga", "Ga", "Ga", "Ga", "Ga", "Al", "Al", "Sb", "Sb", "Sb", "Al", "Sb", "Ga", "Ga", "Sb", "Sb", "Ga", "Al", "Sb", "Sb", "Al", "Sb", "Al", "Sb", "Ga", "Ga", "Sb", "Sb", "Ga", "Sb", "Al", "Sb", "Al", "Sb", "Al", "Ga", "Sb", "Ga", "Sb", "Ga", "Sb", "Sb", "Al", "Sb", "Al", "Sb", "Al", "Ga", "Sb", "Ga", "Sb", "Ga", "Sb", "Sb", "Al", "Sb", "Al", "Sb", "Al", "Ga", "Sb", "Ga", "Sb", "Ga", "Sb", "Sb", "Al", "Al", "Sb", "Sb", "Al", "Ga", "Sb", "Sb", "Ga", "Ga", "Sb", "Al", "Sb", "Sb", "Sb", "Al", "Al", "Ga", "Ga", "Ga", "Ga", "Ga", "Ga", "Ga", "Ga", "Ga", "Ga", "Ga", "Ti", "Ti", "Ti", "Ti", "Ti", "Ti", "Ti", "Ti", "Ga", "Ga", "Ga", "Ga", "Ga", "Ga", "Ga", "Ga", "Ga", "Ga", "Ga", "Ti", "Ti", "Ti", "Ti", "Ti", "Ti", "Ti", "Ti", "Ga", "Ga", "Ga", "Ga", "Ga", "Ga", "Ga", "Ga", "Ga", "Ga", "Ga", "Ga"], "cartesian_positions_angstrom": [[-11.17, 1.923, -18.708], [-12.437, 5.734, -18.614], [-0.577, 3.104, -18.58], [-9.89, 4.234, -18.557], [-8.713, 0.747, -18.514], [-7.159, 3.15, -18.474], [-2.184, 0.673, -18.472], [-3.32, 4.188, -18.457], [-5.958, 5.824, -18.423], [-4.642, 1.922, -18.256], [-13.048, 1.291, -16.743], [-10.589, 0.112, -16.727], [-11.864, 3.726, -16.694], [-1.262, 5.008, -16.668], [-7.966, 5.051, -16.639], [-5.355, 3.908, -16.629], [-9.329, 2.467, -16.54], [-2.459, 2.439, -16.472], [-3.882, 6.096, -16.424], [-6.653, 1.318, -16.375], [-10.752, 3.076, -14.344], [-6.562, 2.873, -14.285], [-0.09, 4.542, -14.155], [-8.59, 4.628, -14.065], [-4.342, 4.665, -14.064], [-2.254, 2.985, -14.062], [-10.878, 1.559, -12.12], [-13.049, 0.024, -12.033], [-8.642, 0.097, -11.96], [-6.484, 1.619, -11.932], [-2.214, 1.447, -11.931], [-4.436, 6.144, -11.851], [-10.885, 3.074, -9.887], [-13.051, 4.618, -9.85], [-8.731, 4.653, -9.816], [-2.149, 3.064, -9.806], [-4.344, 4.58, -9.731], [-6.557, 3.12, -9.746], [-10.897, 1.563, -7.666], [-13.055, 6.142, -7.644], [-8.739, 6.161, -7.618], [-2.153, 1.539, -7.622], [-6.547, 1.527, -7.615], [-4.344, 6.177, -7.603], [-8.716, 4.62, -5.448], [-10.896, 3.076, -5.448], [-4.358, 4.62, -5.448], [-6.537, 3.076, -5.448], [0.0, 4.62, -5.448], [-2.179, 3.076, -5.448], [-8.716, 0.0, -3.269], [-10.896, 1.532, -3.269], [-4.358, 0.0, -3.269], [-6.537, 1.532, -3.269], [0.0, 0.0, -3.269], [-2.179, 1.532, -3.269], [-8.716, 4.62, -1.09], [-10.896, 3.076, -1.09], [-4.358, 4.62, -1.09], [-6.537, 3.076, -1.09], [0.0, 4.62, -1.09], [-2.179, 3.076, -1.09], [-8.716, 0.0, 1.09], [-10.896, 1.532, 1.09], [-4.358, 0.0, 1.09], [-6.537, 1.532, 1.09], [0.0, 0.0, 1.09], [-2.179, 1.532, 1.09], [-8.716, 4.62, 3.269], [-10.896, 3.076, 3.269], [-4.358, 4.62, 3.269], [-6.537, 3.076, 3.269], [0.0, 4.62, 3.269], [-2.179, 3.076, 3.269], [-8.716, 0.0, 5.448], [-10.896, 1.532, 5.448], [-4.358, 0.0, 5.448], [-6.537, 1.532, 5.448], [0.0, 0.0, 5.448], [-2.179, 1.532, 5.448], [-8.709, 4.566, 7.576], [-10.924, 3.114, 7.58], [-6.508, 3.058, 7.626], [-0.027, 4.638, 7.639], [-4.338, 4.614, 7.653], [-2.181, 3.05, 7.669], [-8.8, 6.139, 9.688], [-6.575, 1.432, 9.747], [-10.858, 1.6, 9.756], [-13.022, 0.084, 9.781], [-4.338, 6.157, 9.848], [-2.176, 1.553, 9.92], [-6.611, 2.966, 11.882], [-8.704, 4.64, 11.887], [-12.964, 4.614, 11.889], [-4.457, 4.532, 11.981], [-10.937, 2.859, 12.105], [-2.042, 3.051, 12.158], [-11.03, 1.282, 14.179], [-8.256, 6.06, 14.246], [-6.824, 2.398, 14.284], [-0.628, 2.429, 14.343], [-9.732, 3.873, 14.443], [-5.638, 4.974, 14.49], [-12.342, 5.015, 14.462], [-3.162, 3.682, 14.505], [-1.889, 0.073, 14.533], [-4.342, 1.25, 14.543], [-9.017, 1.887, 16.075], [-10.334, 5.79, 16.239], [-7.693, 4.152, 16.273], [-6.562, 0.641, 16.29], [-11.533, 3.112, 16.286], [-13.089, 0.715, 16.33], [-1.19, 4.196, 16.37], [-4.947, 3.068, 16.392], [-3.734, 5.697, 16.429], [-2.47, 1.885, 16.524], [-4.61, 1.236, 18.339], [-11.056, 1.276, 18.265], [-6.978, 2.49, 18.276], [-0.355, 2.524, 18.314], [-3.145, 3.827, 18.338], [-9.691, 3.827, 18.236], [-5.779, 4.944, 18.302], [-12.254, 4.98, 18.28], [-8.367, 6.09, 18.24], [-1.773, 6.077, 18.336], [-4.94, 3.093, 20.259], [-11.419, 3.114, 20.258], [-3.776, 5.737, 20.257], [-10.289, 5.745, 20.256], [-7.758, 4.166, 20.258], [-1.145, 4.176, 20.257], [-6.622, 0.646, 20.257], [-0.003, 0.677, 20.256], [-2.468, 1.883, 20.258], [-9.02, 1.878, 20.262], [-4.608, 1.236, 22.175], [-11.054, 1.276, 22.247], [-6.977, 2.489, 22.239], [-0.352, 2.523, 22.2], [-3.141, 3.828, 22.177], [-9.688, 3.829, 22.28], [-5.779, 4.945, 22.214], [-12.251, 4.98, 22.234], [-8.363, 6.09, 22.277], [-1.769, 6.078, 22.179]]}, "structure_relaxed_in_r2scan": {"lattice_angstrom": [[0.0, 6.152, 0.0], [-13.075, 0.0, 0.0], [-4.359, -0.039, 42.701]], "species": ["Ga", "Ti", "Ti", "Ti", "Ti", "Ti", "Ti", "Ti", "Ti", "Ga", "Ga", "Ga", "Ga", "Ga", "Ga", "Ga", "Ga", "Ga", "Ga", "Ga", "Al", "Al", "Sb", "Sb", "Sb", "Al", "Sb", "Ga", "Ga", "Sb", "Sb", "Ga", "Al", "Sb", "Sb", "Al", "Sb", "Al", "Sb", "Ga", "Ga", "Sb", "Sb", "Ga", "Sb", "Al", "Sb", "Al", "Sb", "Al", "Ga", "Sb", "Ga", "Sb", "Ga", "Sb", "Sb", "Al", "Sb", "Al", "Sb", "Al", "Ga", "Sb", "Ga", "Sb", "Ga", "Sb", "Sb", "Al", "Sb", "Al", "Sb", "Al", "Ga", "Sb", "Ga", "Sb", "Ga", "Sb", "Sb", "Al", "Al", "Sb", "Sb", "Al", "Ga", "Sb", "Sb", "Ga", "Ga", "Sb", "Al", "Sb", "Sb", "Sb", "Al", "Al", "Ga", "Ga", "Ga", "Ga", "Ga", "Ga", "Ga", "Ga", "Ga", "Ga", "Ga", "Ti", "Ti", "Ti", "Ti", "Ti", "Ti", "Ti", "Ti", "Ga", "Ga", "Ga", "Ga", "Ga", "Ga", "Ga", "Ga", "Ga", "Ga", "Ga", "Ti", "Ti", "Ti", "Ti", "Ti", "Ti", "Ti", "Ti", "Ga", "Ga", "Ga", "Ga", "Ga", "Ga", "Ga", "Ga", "Ga", "Ga", "Ga", "Ga"], "cartesian_positions_angstrom": [[-11.185, 1.936, -18.659], [-12.438, 5.757, -18.614], [-0.568, 3.103, -18.582], [-9.932, 4.261, -18.554], [-8.747, 0.766, -18.534], [-7.162, 3.154, -18.496], [-2.199, 0.69, -18.496], [-3.371, 4.182, -18.481], [-5.934, 5.818, -18.444], [-4.659, 1.912, -18.318], [-13.102, 1.29, -16.64], [-10.58, 0.116, -16.705], [-11.882, 3.778, -16.698], [-1.296, 4.986, -16.697], [-7.984, 5.089, -16.646], [-5.361, 3.875, -16.648], [-9.306, 2.478, -16.533], [-2.494, 2.42, -16.48], [-3.896, 6.084, -16.423], [-6.668, 1.331, -16.372], [-10.769, 3.044, -14.36], [-6.518, 2.843, -14.274], [-0.109, 4.578, -14.17], [-8.566, 4.588, -14.076], [-4.309, 4.681, -14.056], [-2.236, 2.96, -14.092], [-10.865, 1.556, -12.114], [-13.038, 0.029, -12.018], [-8.638, 0.076, -11.974], [-6.473, 1.594, -11.918], [-2.209, 1.442, -11.94], [-4.419, 6.128, -11.837], [-10.877, 3.073, -9.88], [-13.05, 4.616, -9.848], [-8.724, 4.656, -9.814], [-2.15, 3.054, -9.806], [-4.338, 4.581, -9.718], [-6.549, 3.115, -9.746], [-10.895, 1.55, -7.661], [-13.054, 6.136, -7.643], [-8.734, 6.155, -7.618], [-2.15, 1.528, -7.618], [-6.547, 1.519, -7.612], [-4.342, 6.173, -7.6], [-8.716, 4.62, -5.448], [-10.896, 3.076, -5.448], [-4.358, 4.62, -5.448], [-6.537, 3.076, -5.448], [0.0, 4.62, -5.448], [-2.179, 3.076, -5.448], [-8.716, 0.0, -3.269], [-10.896, 1.532, -3.269], [-4.358, 0.0, -3.269], [-6.537, 1.532, -3.269], [0.0, 0.0, -3.269], [-2.179, 1.532, -3.269], [-8.716, 4.62, -1.09], [-10.896, 3.076, -1.09], [-4.358, 4.62, -1.09], [-6.537, 3.076, -1.09], [0.0, 4.62, -1.09], [-2.179, 3.076, -1.09], [-8.716, 0.0, 1.09], [-10.896, 1.532, 1.09], [-4.358, 0.0, 1.09], [-6.537, 1.532, 1.09], [0.0, 0.0, 1.09], [-2.179, 1.532, 1.09], [-8.716, 4.62, 3.269], [-10.896, 3.076, 3.269], [-4.358, 4.62, 3.269], [-6.537, 3.076, 3.269], [0.0, 4.62, 3.269], [-2.179, 3.076, 3.269], [-8.716, 0.0, 5.448], [-10.896, 1.532, 5.448], [-4.358, 0.0, 5.448], [-6.537, 1.532, 5.448], [0.0, 0.0, 5.448], [-2.179, 1.532, 5.448], [-8.704, 4.567, 7.559], [-10.918, 3.114, 7.584], [-6.509, 3.051, 7.634], [-0.021, 4.647, 7.636], [-4.338, 4.616, 7.65], [-2.174, 3.056, 7.67], [-8.782, 6.125, 9.666], [-6.568, 1.429, 9.759], [-10.844, 1.58, 9.744], [-13.012, 0.068, 9.793], [-4.326, 6.163, 9.831], [-2.162, 1.551, 9.919], [-6.598, 2.946, 11.909], [-8.673, 4.663, 11.873], [-12.931, 4.578, 11.89], [-4.468, 4.557, 11.985], [-10.889, 2.828, 12.097], [-2.048, 3.027, 12.171], [-11.033, 1.297, 14.186], [-8.26, 6.053, 14.237], [-6.859, 2.386, 14.293], [-0.593, 2.438, 14.34], [-9.723, 3.84, 14.464], [-5.659, 4.953, 14.51], [-12.348, 5.054, 14.463], [-3.171, 3.741, 14.511], [-1.869, 0.076, 14.523], [-4.393, 1.255, 14.456], [-9.024, 1.878, 16.136], [-10.297, 5.784, 16.259], [-7.733, 4.148, 16.295], [-6.563, 0.656, 16.31], [-11.526, 3.12, 16.312], [-13.111, 0.731, 16.348], [-1.219, 4.221, 16.368], [-4.931, 3.067, 16.396], [-3.728, 5.72, 16.428], [-2.474, 1.9, 16.471], [-4.613, 1.225, 18.338], [-11.068, 1.258, 18.271], [-6.964, 2.513, 18.29], [-0.365, 2.551, 18.312], [-3.145, 3.826, 18.333], [-9.704, 3.833, 18.251], [-5.775, 4.951, 18.312], [-12.272, 4.984, 18.296], [-8.356, 6.085, 18.252], [-1.778, 6.096, 18.335], [-4.935, 3.088, 20.257], [-11.428, 3.114, 20.257], [-3.748, 5.744, 20.256], [-10.264, 5.749, 20.258], [-7.794, 4.176, 20.258], [-1.188, 4.18, 20.258], [-6.633, 0.658, 20.258], [-0.021, 0.691, 20.257], [-2.481, 1.886, 20.257], [-9.028, 1.885, 20.258], [-4.61, 1.223, 22.176], [-11.066, 1.256, 22.245], [-6.961, 2.511, 22.226], [-0.362, 2.55, 22.203], [-3.144, 3.826, 22.181], [-9.703, 3.831, 22.264], [-5.772, 4.949, 22.203], [-12.269, 4.983, 22.22], [-8.354, 6.083, 22.264], [-1.776, 6.096, 22.18]]}}], "notes_on_the_results": {"notes": ["the search could add or remove atoms at the chemical potentials given, as if from a reservoir, and the interface energy includes what that gained; had the two crystals been their only source, with pure elements left over or the alloy's proportions shifted, the same cells would give 1.13 J/m², or less if those elements reacted in turn"]}, "run_times": ["structure search with the learned potential PET-MAD, 3 runs (93 to 189 atoms): 566 to 1,451 s each on 16 vCPUs (AMD EPYC).", "r²SCAN relaxation in our DFT code, 2 runs (93 to 148 atoms): 92 to 157 s each on 16 vCPUs (AMD EPYC).", "r²SCAN single point in our DFT code (93 atoms): 718 s on 16 vCPUs (AMD EPYC).", "r²SCAN relaxation in our DFT code (189 atoms): 217 s on 60 vCPUs (Intel Xeon).", "r²SCAN single point in our DFT code (189 atoms): 125 s on 60 vCPUs (AMD EPYC).", "r²SCAN single point in our DFT code (148 atoms): 211 s on 16 vCPUs (AMD EPYC)."]}